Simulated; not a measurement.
{"formula": "Sr2Au3AlGe4", "space_group": "P-4m2", "property": "relaxed structure and formation energy", "method": {"name": "r²SCAN", "program": "our DFT code", "known_error": "On alloys and other crystals with few anions or none in our tests, it missed measured formation enthalpies by 0.05 eV per atom and volumes by 1.5% on average. Its competing phases and elements may have used any of our builds. Put on one zero, their energies agreed within 0.13 meV per atom in nine of ten, but about one magnetic run in fifty ended in another state."}, "notes": ["A learned potential took the relaxation's first steps, and DFT finished it. No distortion of lower symmetry was looked for, except any that an order of spins or orbitals brings, so the crystal may be unstable against one.", "The values with spin–orbit coupling rest on a further run, with no atom moved. All the others leave it out. In our tests on six compounds, our DFT code and VASP differed by 0.01 eV per atom on average in the coupling's effect on the formation energy.", "The hull is built from a list of measured and predicted phases of these elements, in the same method. Most of those were relaxed by a learned potential and then loosely by DFT, which in a few left the potential's cell as it was.", "In our tests the cohesive energies of 22 transition metals missed by 0.4 eV per atom on average, and a compound carries its elements' errors in proportion.", "The states at the Fermi level are averaged over about 0.1 eV.", "A label such as Au1 counts that element's sites, in the structure's order.", "The formation energy is relative to fcc Sr (ferromagnetic in r²SCAN, unlike the real metal; the moments lower that metal by about 8 meV per Sr atom), fcc Au, fcc Al and diamond Ge.", "Our list of phases has no other structure of this formula, so none was compared."], "values": {"formation_energy_eV_per_atom": -0.512, "energy_above_hull_meV_per_atom": 43, "cohesive_energy_eV_per_atom": 3.81, "band_gap_eV": 0.0, "states_at_fermi_level_per_eV_per_atom": 0.27, "unenhanced_sommerfeld_coefficient_mJ_per_K2_per_mol_of_atoms": 0.63, "density_g_per_cm3": 8.48, "volume_Å3_per_atom": 21.22, "magnetic_order": "none", "formation_energy_with_spin_orbit_eV_per_atom": -0.528, "band_gap_with_spin_orbit_eV": 0.0, "states_at_fermi_level_with_spin_orbit_per_eV_per_atom": 0.26, "dimensions_of_bonding": 3, "is_polar": false, "nearest_neighbours_Å": {"Au–Ge": 2.55, "Al–Ge": 2.66, "Sr–Au": 3.32}, "neighbours": {"Sr": "6 Au (4 at 3.32 and 2 at 3.58 Å), 8 Ge (4 at 3.34 and 4 at 3.52 Å) and 2 Al at 3.58 Å", "Au1": "4 Ge at 2.66 Å, 4 Al at 3.08 Å and 4 Sr at 3.58 Å", "Au2": "5 Ge (1 at 2.55 and 4 at 2.66 Å) and 4 Sr at 3.32 Å", "Al": "4 Ge at 2.66 Å, 4 Au at 3.08 Å and 4 Sr at 3.58 Å", "Ge1 and Ge2": "4 Au at 2.66 Å, 4 Ge at 3.08 Å and 4 Sr at 3.52 Å [distorted cuboctahedron]", "Ge3": "3 Au (1 at 2.55 and 2 at 2.66 Å), 2 Al at 2.66 Å and 4 Sr at 3.34 Å"}, "lowest_mixture_of_other_formulas": [{"formula": "Sr2Au6Al3", "space_group": "R-3c", "share_of_atoms": 0.367, "formation_energy_eV_per_atom": -0.702, "structure_is_by_analogy": true}, {"formula": "Sr2AuGe3", "space_group": "Fmmm", "share_of_atoms": 0.333, "formation_energy_eV_per_atom": -0.722, "structure_is_from": "OQMD"}, {"formula": "Ge", "share_of_atoms": 0.189}, {"formula": "SrAu2Ge2", "space_group": "I4/mmm", "share_of_atoms": 0.111, "formation_energy_eV_per_atom": -0.514, "structure_is_from": "the Materials Project"}], "energy_above_that_mixture_meV_per_atom": 43}, "structure": {"cell": {"a": 4.353, "c": 11.202}, "sites": [["Sr", "2g", 0, 0.5, 0.2536], ["Au", "1a", 0, 0, 0], ["Au", "2g", 0, 0.5, 0.6359], ["Al", "1b", 0.5, 0.5, 0], ["Ge", "1c", 0.5, 0.5, 0.5], ["Ge", "1d", 0, 0, 0.5], ["Ge", "2g", 0, 0.5, 0.8632]], "relaxed_in": "r²SCAN", "before_relaxation": {"source": "a calculated one from the Alexandria database", "space_group": "P-4m2", "cell": {"a": 4.411, "c": 11.239}, "sites": [["Sr", "2g", 0, 0.5, 0.2512], ["Au", "1a", 0, 0, 0], ["Au", "2g", 0, 0.5, 0.6365], ["Al", "1b", 0.5, 0.5, 0], ["Ge", "1c", 0.5, 0.5, 0.5], ["Ge", "1d", 0, 0, 0.5], ["Ge", "2g", 0, 0.5, 0.8648]]}}, "notes_on_the_results": {"notes": ["No lower state came from starting with parallel or opposed spins."]}, "run_times": {"relaxation_and_ground_state": ["The learned potential PET-MAD, first guess at the structure, which DFT may not use (10 atoms): 12 s on 4 vCPUs (Intel Xeon).", "Our DFT code, r²SCAN single point, 8 runs: from 10 s (10 atoms, 144 k-points, light settings) to 43 s (20 atoms, 72 k-points, spin-polarised, light settings) on 4 vCPUs (AMD EPYC), summing to 2.6 min.", "Our DFT code, r²SCAN single point, 2 runs (20 atoms, 72 k-points, spin-polarised, light settings): 15 to 55 s each on 16 vCPUs.", "Our DFT code, r²SCAN relaxation (10 atoms, 196 k-points, 5 steps): 15 s on 16 vCPUs (AMD EPYC).", "Our DFT code, r²SCAN single point with band energies (10 atoms, 200 k-points, bands at 121 k-points): 14 s on 16 vCPUs (AMD EPYC).", "Our DFT code, r²SCAN single point with density of states (10 atoms, 147 k-points, 1,176-point k-mesh for the density of states): 15 s on 16 vCPUs (AMD EPYC).", "Our DFT code, r²SCAN+SOC single point with density of states (10 atoms, 147 k-points, 1,176-point k-mesh for the density of states): 40 s on 16 vCPUs (AMD EPYC).", "Together these used 52 vCPU-minutes."]}}